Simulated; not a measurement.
{"material": "P-3m1 Ta₂C(0001) on I4₁md NbAs(101)", "family": "joints between two conductors", "design": {"substrate": "NbAs", "film": "Ta2C", "fit": 1}, "method": "One abrupt interface between two stoichiometric slabs in vacuum, at 0 K, with the film strained to the substrate. Each crystal was relaxed beforehand in r²SCAN+rVV10 in VASP. The learned potential PET-MAD ranked its faces and endings, and with D3 chose the arrangement, and but for a ferromagnet set the film's thinning and inner displacements and each slab's far face, which DFT holds as they are. r²SCAN+rVV10 in our DFT code (PAW, 480 eV, dipole correction) relaxed up to 6 Å on each side of the interface, and the same atoms of each slab alone, for up to three pairs of endings. The values are those of the pair with the highest work of separation less what its two cuts cost in the potential.", "check_against_measurements": {"summary": "The works were compared with published values for 30 pairs. The 6 pairs of solid elements, whose values rest on estimated surface energies, were 0.27 J/m² off (root mean square), but the 24 of a metal on a carbide, nitride or boride, mostly measured as liquid drops and then raised by 28% (the median by which the solid metals' calculated surface energies exceed their liquids' measured surface tensions), were 1.3 J/m² too high on average, and their differences hardly beat predicting none (1.15 against 1.26 J/m²). The work functions of 41 faces, nearly all of elements, were 0.31 eV off, and 0.11 eV too low on average. Works between other compounds, and the distance, are unchecked. About a fifth of the library was added after this comparison: most of its magnets, ordered alloys and semimetals, every crystal of over 24 atoms, and those with Pr, Nd or a noble gas.", "properties": {"work of separation": {"bar": "missed, with an error in a change of 1.18 J/m², against a bar of 0.45 and 1.44 for predicting no change", "least_change_taken_as_resolved": "1.45 J/m²"}, "contact potential": {"bar": "missed, with an error in a change of 0.41 eV, against a bar of 0.30 and 0.82 for predicting no change", "least_change_taken_as_resolved": "0.45 eV"}}}, "known_limit": "Where a line on other endings gives only their values, their warnings weren't printed. Such an ending may have a field, charge in its bands, next to no gap or rearranged atoms, as about half of those in a test of junctions did.", "warnings": ["Nothing tests whether the two crystals would react, or whether this interface could be grown. Other faces, endings or oxygen contents can give very different values."], "substrate": {"formula": "NbAs", "space_group": "I4_1md", "lattice_lengths_A": [3.454, 3.454, 11.718], "face": "(101)", "cells_in_the_ending": 1, "outer_planes_before_relaxing": "As, Nb at 0.6 Å, Nb at 1.4 Å, As at 2.5 Å", "bare_work_function_eV": 4.46}, "film": {"formula": "Ta2C", "space_group": "P-3m1", "lattice_lengths_A": [3.103, 3.103, 4.935], "face": "(0001)", "cells_in_the_ending": 1, "outer_planes_before_relaxing": "Ta, C at 1.3 Å, Ta at 2.5 Å", "bare_work_function_eV": 5.05}, "fit": "8 cells of Ta₂C(0001) on 3 of NbAs(101), with [14-50] along [1-3-1], in 63.3 Å² and 120 atoms; the film is strained by −1.6% and −3.6% in the plane and +1.9% along its normal", "values": {"work_of_separation_J_per_m2": 4.16, "shortest_distance_across_A": 2.46, "contact_potential_eV": 0.59}, "standard_errors": {}, "definitions": {"work_of_separation_J_per_m2": "The energy to part the interface into two relaxed slabs, with the film still strained.", "shortest_distance_across_A": "The shortest distance between an atom of the substrate and one of the film.", "contact_potential_eV": "The film's work function less the substrate's, on the bare faces that join."}, "search": ["the learned potential PET-MAD, with D3's dispersion, relaxed 32 placings of 2 pairs of endings, and has a work of separation of 4.61 J/m² for this one", "NbAs ends, before relaxing and in one cell of its face, in As, Nb at 0.6 Å, Nb at 1.4 Å, As at 2.5 Å", "Ta₂C ends, before relaxing and in one cell of its face, in Ta, C at 1.3 Å, Ta at 2.5 Å"], "other_endings": ["in the same DFT with NbAs ending in As, As at 0.8 Å, Nb at 1.4 Å, Nb at 2.2 Å, which ranks 0.59 J/m² behind: contact potential −0.32 eV and work of separation 3.74 J/m²"], "bonding": "shortest distance across 2.46 Å (Ta–As, the film's atom first); contacts within 1.17 times their covalent radii and 0.7 Å of both atoms' shortest: Ta–As 11.1 per nm² at 2.46–2.73 Å, Ta–Nb 12.6 per nm² at 2.78–3.39 Å", "structure": {"cell_A": [[-5.18, -6.108, 0.0], [5.18, -6.108, 0.0], [0.0, 0.0, 40.32]], "symbols": "As Nb Nb As As Nb Nb As As Nb Nb As As Nb Nb As As Nb Nb As As Nb Nb As As Nb Nb As As Nb Nb As As Nb Nb As As Nb Nb As As Nb Nb As As Nb Nb As Ta C Ta Ta C Ta Ta C Ta Ta C Ta Ta C Ta Ta C Ta Ta C Ta Ta C Ta Ta C Ta Ta C Ta Ta C Ta Ta C Ta Ta C Ta Ta C Ta Ta C Ta Ta C Ta Ta C Ta Ta C Ta Ta C Ta Ta C Ta Ta C Ta Ta C Ta Ta C Ta Ta C Ta", "substrate_atoms": 48, "positions_from_the_learned_potential_A": [[-0.02, -1.37, 6.7], [0.0, -3.53, 7.97], [3.45, -7.02, 8.66], [-1.73, -5.07, 9.19], [-0.0, -2.26, 10.12], [-0.0, -4.66, 11.17], [3.45, -7.95, 12.01], [-1.73, -6.07, 12.57], [0.0, -3.26, 13.4], [-0.0, -5.67, 14.47], [-1.72, -2.8, 15.31], [0.0, -0.88, 15.83], [0.01, -4.31, 16.6], [3.5, -6.51, 17.86], [-1.62, -4.03, 18.58], [0.01, -2.11, 18.55], [-1.75, -7.48, 6.7], [-1.72, -9.63, 7.97], [-3.46, -7.02, 8.66], [1.73, -5.07, 9.19], [-1.73, -8.37, 10.12], [3.45, -4.66, 11.17], [-3.45, -7.95, 12.01], [1.73, -6.07, 12.57], [-1.73, -9.36, 13.4], [3.44, -5.63, 14.49], [1.72, -2.79, 15.3], [-1.73, -7.02, 15.94], [3.43, -4.22, 16.66], [-3.5, -6.5, 17.87], [1.64, -4.05, 18.59], [-1.86, -8.13, 19.01], [1.7, -7.48, 6.7], [1.73, -9.63, 7.97], [-0.0, -7.02, 8.66], [0.0, -11.18, 9.19], [1.72, -8.37, 10.12], [-3.45, -4.66, 11.17], [0.0, -7.95, 12.01], [0.0, -12.17, 12.57], [1.73, -9.36, 13.4], [-3.43, -5.63, 14.49], [0.0, -8.9, 15.34], [1.73, -7.02, 15.94], [-3.44, -4.22, 16.67], [0.01, -6.54, 18.0], [-0.01, -9.89, 18.54], [1.86, -8.15, 19.02], [4.26, -6.55, 33.62], [3.39, -8.08, 32.32], [2.53, -6.55, 31.03], [4.29, -6.55, 28.59], [3.42, -8.08, 27.31], [2.56, -6.55, 26.02], [4.31, -6.56, 23.56], [3.45, -8.07, 22.26], [2.56, -6.5, 20.96], [1.67, -5.02, 33.62], [0.8, -6.55, 32.32], [-0.06, -5.03, 31.03], [1.7, -5.02, 28.59], [0.83, -6.55, 27.31], [-0.03, -5.02, 26.02], [1.72, -5.03, 23.58], [0.87, -6.55, 22.28], [0.0, -5.02, 20.98], [-3.51, -5.02, 33.62], [-4.38, -6.55, 32.32], [-0.06, -11.13, 31.03], [-3.48, -5.02, 28.59], [-4.35, -6.55, 27.31], [-0.03, -11.13, 26.02], [-3.46, -5.04, 23.59], [-4.29, -6.57, 22.29], [0.01, -11.2, 20.98], [-0.92, -9.6, 33.62], [3.39, -5.02, 32.32], [2.53, -3.5, 31.03], [-0.89, -9.6, 28.59], [3.42, -5.02, 27.31], [2.56, -3.5, 26.02], [-0.87, -9.61, 23.6], [3.47, -5.04, 22.3], [2.64, -3.5, 21.1], [1.67, -1.97, 33.62], [0.8, -3.5, 32.32], [-0.06, -1.97, 31.03], [-3.48, -8.08, 28.59], [0.83, -3.5, 27.31], [-0.03, -1.97, 26.02], [-3.46, -8.08, 23.59], [0.86, -3.51, 22.32], [0.01, -2.0, 21.03], [1.67, -8.08, 33.62], [0.8, -9.61, 32.32], [-0.06, -8.08, 31.03], [1.7, -8.08, 28.59], [0.83, -9.6, 27.31], [-0.03, -8.08, 26.02], [1.72, -8.08, 23.57], [0.82, -9.63, 22.32], [-0.01, -8.08, 21.0], [-0.92, -6.55, 33.62], [-1.79, -8.08, 32.32], [-2.65, -6.55, 31.03], [-0.89, -6.55, 28.59], [-1.76, -8.08, 27.31], [-2.62, -6.55, 26.02], [-0.86, -6.55, 23.58], [-1.72, -8.06, 22.34], [-2.54, -6.52, 20.99], [-0.92, -3.5, 33.62], [-1.79, -5.02, 32.32], [-2.65, -3.5, 31.03], [-0.89, -3.5, 28.59], [-1.76, -5.02, 27.31], [-2.62, -3.5, 26.02], [-0.87, -3.5, 23.59], [-1.72, -5.03, 22.32], [-2.64, -3.52, 21.1]], "relaxed_positions_A": [[-0.02, -1.37, 6.7], [0.0, -3.53, 7.97], [3.45, -7.02, 8.66], [-1.73, -5.07, 9.19], [-0.0, -2.26, 10.12], [-0.0, -4.66, 11.17], [3.45, -7.95, 12.01], [-1.73, -6.07, 12.57], [0.0, -3.26, 13.4], [0.0, -5.66, 14.47], [-1.73, -2.81, 15.32], [0.0, -0.9, 15.84], [0.01, -4.32, 16.63], [3.49, -6.55, 17.83], [-1.6, -4.0, 18.62], [0.02, -2.07, 18.64], [-1.75, -7.48, 6.7], [-1.72, -9.63, 7.97], [-3.46, -7.02, 8.66], [1.73, -5.07, 9.19], [-1.73, -8.37, 10.12], [3.45, -4.66, 11.17], [-3.45, -7.95, 12.01], [1.73, -6.07, 12.57], [-1.73, -9.36, 13.4], [3.43, -5.63, 14.5], [1.73, -2.81, 15.32], [-1.71, -7.03, 15.95], [3.43, -4.22, 16.71], [-3.49, -6.53, 17.83], [1.63, -4.04, 18.63], [-1.86, -8.13, 19.07], [1.7, -7.48, 6.7], [1.73, -9.63, 7.97], [-0.0, -7.02, 8.66], [0.0, -11.18, 9.19], [1.72, -8.37, 10.12], [-3.45, -4.66, 11.17], [0.0, -7.95, 12.01], [0.0, -12.17, 12.57], [1.73, -9.36, 13.4], [-3.43, -5.62, 14.5], [-0.0, -8.93, 15.35], [1.72, -7.03, 15.95], [-3.43, -4.21, 16.72], [-0.01, -6.56, 18.05], [-0.01, -9.88, 18.61], [1.85, -8.14, 19.08], [4.26, -6.56, 33.69], [3.4, -8.09, 32.39], [2.54, -6.57, 31.09], [4.29, -6.56, 28.66], [3.43, -8.09, 27.37], [2.57, -6.57, 26.09], [4.32, -6.57, 23.6], [3.44, -8.09, 22.32], [2.54, -6.51, 21.03], [1.67, -5.04, 33.69], [0.81, -6.57, 32.39], [-0.05, -5.04, 31.09], [1.7, -5.04, 28.66], [0.84, -6.56, 27.37], [-0.02, -5.04, 26.09], [1.73, -5.04, 23.63], [0.87, -6.55, 22.35], [-0.0, -5.03, 21.04], [-3.51, -5.04, 33.69], [-4.37, -6.57, 32.39], [-0.05, -11.15, 31.09], [-3.48, -5.04, 28.66], [-4.34, -6.56, 27.37], [-0.02, -11.15, 26.09], [-3.46, -5.05, 23.64], [-4.3, -6.58, 22.35], [0.02, -11.2, 21.05], [-0.92, -9.62, 33.69], [3.4, -5.04, 32.39], [2.54, -3.51, 31.09], [-0.89, -9.62, 28.66], [3.43, -5.04, 27.37], [2.57, -3.51, 26.09], [-0.87, -9.63, 23.65], [3.48, -5.05, 22.35], [2.64, -3.51, 21.16], [1.67, -1.98, 33.69], [0.81, -3.51, 32.39], [-0.05, -1.99, 31.09], [-3.48, -8.09, 28.66], [0.84, -3.51, 27.37], [-0.02, -1.98, 26.09], [-3.45, -8.08, 23.63], [0.87, -3.52, 22.39], [0.02, -2.02, 21.1], [1.67, -8.09, 33.69], [0.81, -9.62, 32.39], [-0.05, -8.09, 31.09], [1.7, -8.09, 28.66], [0.84, -9.62, 27.37], [-0.02, -8.09, 26.09], [1.73, -8.09, 23.63], [0.82, -9.63, 22.39], [-0.01, -8.08, 21.08], [-0.92, -6.56, 33.69], [-1.78, -8.09, 32.39], [-2.64, -6.57, 31.09], [-0.89, -6.56, 28.66], [-1.75, -8.09, 27.37], [-2.61, -6.57, 26.09], [-0.85, -6.55, 23.63], [-1.72, -8.06, 22.41], [-2.54, -6.53, 21.05], [-0.92, -3.51, 33.69], [-1.78, -5.04, 32.39], [-2.64, -3.51, 31.09], [-0.89, -3.51, 28.66], [-1.75, -5.04, 27.37], [-2.61, -3.51, 26.09], [-0.87, -3.51, 23.64], [-1.71, -5.04, 22.38], [-2.65, -3.53, 21.15]], "largest_force_eV_per_A": 0.046}, "run_times": ["structure search with the learned potential PET-MAD and D3 (120 atoms): 141 s on 16 vCPUs (AMD EPYC).", "r²SCAN+rVV10 relaxation of a slab in our DFT code, 5 runs (48 to 120 atoms): 41 to 188 s each on 16 vCPUs (AMD EPYC).", "r²SCAN+rVV10 single point of a slab in our DFT code, 5 runs (48 to 120 atoms): 20 to 401 s each on 16 vCPUs (AMD EPYC, Intel Xeon)."]}